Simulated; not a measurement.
{"formula": "CuGaTe2", "space_group": "I-42d", "property": "spin–orbit splittings at the band edges", "method": {"name": "r²SCAN with spin–orbit coupling", "program": "dft", "known_error": "In our tests on 11 semiconductors with no atom heavier than tellurium, r²SCAN's split-off energies were typically 5% under the measured ones (in Carrier and Wei, arXiv:cond-mat/0403409), while its gaps are usually too narrow, and its spin splittings have had only one test against measurement (Sakano et al., arXiv:1205.3005)."}, "notes": ["The bands, and so the gap, were made self-consistent with spin–orbit coupling, with no atom moved.", "The remaining notes are on the crystal's structure and ground state.", "r²SCAN+rVV10 puts Cu's and Ag's filled d levels too high, so such a compound's gap is typically 0.6 to 1.1 eV too narrow, and can close.", "With spin–orbit coupling a gap in r²SCAN+rVV10 is usually too narrow, so it needn't be nearer the real one than the gap without."], "caution": "Some of these results are doubtful; see the notes after them.", "values": {"r²SCAN_gap_without_the_coupling_eV": 0.79, "r²SCAN_gap_with_the_coupling_eV": 0.61, "valence_top_at": "Γ", "conduction_bottom_at": "Γ", "valence_split_off_energy_eV": 0.56, "valence_spin_splitting_meV": 1, "valence_spin_splitting_coefficient_α_eV_Å": 0.1, "conduction_spin_splitting_meV": 0, "conduction_spin_splitting_coefficient_α_eV_Å": "under 0.05"}, "measured": ["The measured band gap is 1.24 eV, at about 300 K, taken here to be of the form with space group I-42d (quoted by Woods-Robinson et al., arXiv:1910.08153, 2019).", "A measured gap includes the effects of vibrations and of spin–orbit coupling, which usually narrow it, and an optical one is lower again by the exciton's binding. Where the gap is indirect, a value that isn't said to be direct or indirect may be the lowest direct gap.", "Measured: band gap 1.23 eV (chalcopyrite).", "Measured: band gap 1.24 eV (300 K, p-type).", "Measured: band gap 1.24 eV (chalcopyrite, direct)."], "structure": {"cell": {"a": 6.002, "c": 11.954}, "sites": [["Cu", "4a", 0, 0, 0], ["Ga", "4b", 0, 0, 0.5], ["Te", "8d", 0.2382, 0.25, 0.125]], "relaxed_in": "r²SCAN+rVV10", "starting_structure": "a calculated one from the Materials Project"}, "ground_state": {"method": "r²SCAN+rVV10", "program": "dft", "energy_above_hull_meV_per_atom": 0, "magnetic_order": "none"}, "notes_on_the_results": {"notes": ["r²SCAN's gap with the coupling, 0.61 eV, is well under HSE06's with spin–orbit coupling, 1.14, which can make the spin splittings many times too large.", "Without the coupling, the valence edge at Γ has three levels within 46 meV. With it, the second pair of levels there lies 28 meV lower than the first, and the third 575 meV lower. That fits one threefold level which the crystal field has split, with a split-off energy of 560 meV, though the levels' orbitals weren't examined.", "Without the coupling, the conduction edge isn't a threefold level that lies clear of the other bands, so it gets no split-off energy.", "Spins at the valence edge: the band's two branches lie within 1 meV of each other. Near Γ they part by 2αk, with a linear coefficient α of 0.10 eV Å across [0 0 1] and next to nothing along it. The spins turn the opposite way to k as k goes round the point, in Dresselhaus's pattern. Their component along any one axis makes up at most 50% of their squared length, with each direction of k weighted by its splitting squared.", "Spins at the conduction edge: the band's two branches lie within 1 meV of each other. Near Γ they have no splitting that is linear in k, or one with a coefficient under 0.05 eV Å.", "The remaining notes are on the crystal's structure and ground state.", "Learned potentials relaxed some other structures of this formula and put them higher, and DFT didn't calculate them, so one may still be lower."]}, "run_times": {"this_property": ["r²SCAN single point, 2 runs (8 atoms): 11 s (75 k-points) and 11 s (200 k-points) on 4 vCPUs (AMD EPYC).", "r²SCAN single point with band energies, 2 runs (8 atoms, 5×5×5 k-mesh): 10 s (bands at 3 k-points) and 25 s (bands at 70 k-points) on 4 vCPUs (AMD EPYC).", "r²SCAN+SOC single point with band energies (8 atoms, 75 k-points, with a search for the band edges): 56 s on 16 vCPUs (AMD EPYC).", "Together these used 19 vCPU-minutes."]}}